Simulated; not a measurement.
{"material": "amorphous SiO₂/largely crystalline HfO₂ with an oxide layer of 50% Cs and 50% Gd", "family": "dipole layers between amorphous silica and largely crystalline hafnia", "design": {"dopant": "Gd", "codopant": "Cs", "share": 50}, "added_cations_1e14_per_cm2": {"Cs": 3.63, "Gd": 3.63}, "method": "Learned potentials made this structure. NEP89 quenched the two films, and PET-MAD relaxed them, and then, with every mass set to 25 u, melted the middle of the stack at 5000 K, held it at 3200 K for 4.5 ps, cooled it to 1400 K in 9 ps and then to 100 K, and relaxed it. r²SCAN in VASP at 420 eV (PAW, Γ point, dipole correction) then relaxed it for up to 12 steps, towards 0.12 eV/Å. Atoms tagged 0 stayed where the potentials put them, and those tagged 2 moved as one body. A threshold shift is the vacuum step of a blank, which is the same stack with a layer of HfO₂, less this stack's. The learned potential is poor for open 4f shells, so it melted Y in place of Gd, and only the DFT relaxation tells the two apart. There Gd is trivalent, with its 4f electrons held in the core, so their levels are left out of the gap. Our DFT code has no PAW file of Eu, Gd or Yb with 4f in the core, so VASP calculated these cells. The undoped ones are our DFT code's.", "check_against_measurements": "This method missed its check: for six elements, differences between mean shifts were 0.32 V off, where 0.25 was allowed and predicting no change gives 0.44. That supports a large change's direction, and not its size. The other quantities are unchecked. No measured shift was compared for Cs. Measured with Gd alone, in other stacks: about −0.35 V from a cap of unknown dose, though +0.11 V without the gate's silicon overlayer (Caraveo-Frescas et al., Applied Physics Letters, 2012).", "limits": "There is no silicon channel, gate metal or fixed charge, and the layer was put at the interface by hand. The potentials have no explicit long-range electrostatics. PET-MAD's energies favour large dipoles more than r²SCAN's do, so it probably exaggerates differences between layers. The slab's free faces can set its gap. The melt's height is fixed by an assumed volume for each oxide, which the added thickness mostly repeats.", "note": "This is one small glass. Its step scatters from glass to glass by 0.6 to 1.2 V, depending on the layer, so only the mean of many is a prediction. A state's shares are of its weight inside VASP's PAW spheres, and another division would give other shares.", "zero_of_the_shifts": "The blank only adds HfO₂ to HfO₂, which should shift nothing, yet its vacuum step lies 0.26 ± 0.05 V from that of the stack with no layer, for an unknown cause. So the zero of these shifts is unsure by about that much, and those from the blank were mostly more negative than the measured ones.", "threshold_shift_of_all_cells_V": {"mean": -1.103, "standard_error": 0.09, "cells": 126, "mean_from_the_stack_with_no_layer": -0.842}, "r2SCAN": {"vacuum_step_hafnia_less_silica_eV": -0.537, "slab_gap_eV": 3.862, "highest_filled_state_shares": {"O": 0.9, "Si": 0.0, "Hf": 0.0, "Gd": 0.07, "Cs": 0.02}, "lowest_empty_state_shares": {"O": 0.29, "Si": 0.08, "Hf": 0.1, "Gd": 0.41, "Cs": 0.13}, "threshold_shift_V": -1.304, "largest_force_left_eV_per_angstrom": 0.181, "dopants": {"Cs": {"effective_coordination_number": 5.59, "oxygen_bond_angstrom": 3.15, "share_of_its_oxygens_on_Si": 0.5, "share_of_its_oxygens_on_Hf": 0.5}, "Gd": {"effective_coordination_number": 5.04, "oxygen_bond_angstrom": 2.27, "share_of_its_oxygens_on_Si": 0.41, "share_of_its_oxygens_on_Hf": 0.53}}, "Si_O_Si_bridges": 44, "oxygens_on_one_Si": 8, "O_O_bonds": 0}, "structure_from_the_learned_potentials": {"cell_angstrom": [10.5, 10.5, 30.0], "elements": "O Si O Si O O Si Si O Si O Si O O O O Si O O O O Si Si O O O Si O O O O O Si O O O O Si O O O O Si O O Si Si Si O O O Si O O Si O O O O O O Si Si O O O O O Si Si Si Si O Hf O O Hf O O O Hf Hf O O O Hf O Hf O Hf O O Hf O O O O Hf O O O O O Hf Hf O O Hf Hf O O Hf Hf O Hf O O Hf O O O O O O O O Hf O Hf O Hf O O O O O O Hf O O O Hf Hf Hf Gd Gd Cs O Gd Gd Cs O O O O O O O Cs Cs", "tags": "0011100001111100010101111001100101010111011010111111001101100000000000111122222221121211112122221211111121212222222221211112222111221212111121111111111111111111", "positions_angstrom": [[10.264, 2.8, 5.366], [2.263, 7.018, 6.91], [4.112, 5.436, 12.869], [7.693, 0.568, 12.086], [4.24, 7.23, 10.394], [3.798, 2.827, 8.155], [10.419, 5.594, 7.406], [8.931, 3.667, 5.875], [3.517, 6.931, 5.907], [5.188, 8.096, 11.352], [5.468, 1.678, 9.855], [4.107, 2.564, 9.749], [7.971, 4.651, 11.771], [5.349, 9.49, 10.569], [2.628, 7.058, 8.491], [5.298, 7.05, 7.731], [6.586, 6.3, 8.323], [9.268, 0.307, 12.568], [7.691, 7.498, 8.388], [8.858, 6.652, 10.56], [1.378, 5.684, 6.727], [0.052, 1.176, 12.036], [2.599, 8.906, 16.158], [8.805, 2.791, 9.795], [0.47, 0.438, 10.66], [4.754, 1.205, 6.214], [3.985, 2.627, 6.551], [7.504, 0.189, 10.489], [1.434, 1.217, 12.861], [5.816, 10.239, 8.184], [1.142, 0.468, 5.996], [4.372, 8.469, 12.656], [9.658, 3.0, 8.436], [4.014, 1.479, 13.225], [2.437, 2.69, 6.002], [2.453, 3.536, 12.347], [10.167, 6.987, 8.182], [7.443, 6.005, 11.011], [4.212, 4.012, 10.492], [6.742, 10.406, 13.162], [7.506, 3.908, 5.088], [1.679, 8.43, 10.494], [6.049, 0.167, 9.733], [3.308, 9.922, 7.306], [10.039, 2.742, 11.971], [5.055, 7.336, 6.144], [0.63, 9.542, 9.879], [9.082, 7.548, 9.225], [6.532, 5.576, 9.759], [7.508, 2.204, 12.083], [9.624, 8.936, 9.792], [3.307, 4.757, 11.658], [1.452, 8.335, 6.402], [1.031, 9.946, 8.403], [2.653, 7.158, 10.089], [3.037, 1.7, 10.652], [5.306, 8.948, 5.92], [2.248, 5.808, 10.919], [6.566, 7.197, 11.738], [5.923, 6.235, 5.278], [10.247, 4.506, 8.588], [1.723, 9.815, 6.981], [6.281, 4.722, 5.85], [6.855, 5.044, 7.339], [4.933, 3.802, 5.922], [8.547, 2.899, 7.257], [9.44, 5.187, 6.184], [0.447, 2.175, 7.851], [0.943, 2.064, 6.281], [4.836, 10.209, 6.879], [2.811, 1.928, 12.284], [8.584, 3.175, 11.362], [9.479, 2.306, 15.925], [0.638, 9.096, 19.521], [0.55, 6.372, 24.848], [0.545, 8.814, 24.91], [9.299, 2.426, 24.487], [2.296, 6.422, 22.89], [4.045, 6.371, 24.847], [2.297, 1.174, 22.906], [2.296, 7.668, 24.479], [4.086, 4.209, 19.27], [5.626, 8.17, 14.998], [9.296, 9.146, 23.097], [2.838, 7.247, 16.308], [5.798, 2.426, 24.487], [4.038, 0.423, 21.24], [5.876, 1.14, 20.598], [7.555, 5.169, 21.226], [2.464, 6.787, 20.764], [5.793, 6.426, 22.889], [2.208, 1.369, 16.39], [0.549, 5.009, 23.371], [2.296, 3.892, 23.09], [7.547, 8.814, 24.912], [0.547, 3.571, 24.906], [5.334, 0.623, 18.807], [9.296, 7.67, 24.48], [2.19, 7.954, 19.108], [9.923, 7.591, 18.838], [4.097, 3.033, 17.672], [0.342, 2.946, 18.094], [2.663, 2.931, 20.042], [9.334, 6.615, 20.631], [4.047, 10.261, 23.388], [0.592, 10.362, 21.235], [9.299, 6.422, 22.893], [0.776, 3.912, 19.809], [7.548, 10.262, 23.39], [5.798, 3.897, 23.092], [7.548, 1.129, 24.864], [2.297, 2.424, 24.488], [0.547, 10.261, 23.388], [9.3, 3.892, 23.088], [7.55, 5.008, 23.369], [0.55, 1.127, 24.864], [4.045, 8.812, 24.908], [9.246, 0.984, 20.695], [4.048, 1.126, 24.863], [2.217, 5.337, 19.053], [3.966, 5.258, 21.194], [7.93, 2.263, 19.978], [0.312, 2.344, 20.911], [5.798, 9.15, 23.1], [7.55, 3.571, 24.902], [5.797, 1.178, 22.906], [5.796, 7.668, 24.479], [0.538, 7.783, 21.088], [9.425, 3.909, 17.035], [2.741, 9.045, 14.554], [4.046, 5.008, 23.371], [2.296, 9.147, 23.097], [9.741, 0.076, 18.949], [9.298, 1.173, 22.907], [7.575, 7.606, 20.498], [7.545, 6.374, 24.843], [4.207, 7.807, 20.826], [2.191, 1.195, 20.864], [0.589, 5.276, 21.262], [7.513, 0.022, 21.241], [4.046, 3.569, 24.904], [7.306, 4.098, 19.489], [3.555, 1.044, 17.797], [5.823, 6.707, 20.854], [1.057, 6.755, 17.508], [4.012, 7.086, 14.326], [6.442, 2.947, 14.809], [2.059, 0.347, 19.016], [4.753, 10.046, 14.111], [0.279, 0.936, 17.044], [6.511, 8.59, 17.783], [5.55, 3.103, 20.177], [1.103, 9.126, 16.846], [9.391, 4.87, 19.28], [10.334, 5.461, 16.272], [3.86, 9.815, 16.734], [7.51, 4.022, 17.504], [5.712, 5.533, 19.159], [8.549, 8.06, 14.116], [2.265, 3.836, 15.235]]}, "structure_after_r2SCAN": {"cell_angstrom": [10.5, 10.5, 30.0], "elements": "O Si O Si O O Si Si O Si O Si O O O O Si O O O O Si Si O O O Si O O O O O Si O O O O Si O O O O Si O O Si Si Si O O O Si O O Si O O O O O O Si Si O O O O O Si Si Si Si O Hf O O Hf O O O Hf Hf O O O Hf O Hf O Hf O O Hf O O O O Hf O O O O O Hf Hf O O Hf Hf O O Hf Hf O Hf O O Hf O O O O O O O O Hf O Hf O Hf O O O O O O Hf O O O Hf Hf Hf Gd Gd Cs O Gd Gd Cs O O O O O O O Cs Cs", "tags": "0011100001111100010101111001100101010111011010111111001101100000000000111122222221121211112122221211111121212222222221211112222111221212111121111111111111111111", "positions_angstrom": [[10.264, 2.8, 5.366], [2.263, 7.018, 6.91], [3.988, 5.462, 12.904], [7.606, 0.556, 12.114], [4.2, 7.198, 10.447], [3.798, 2.827, 8.155], [10.419, 5.594, 7.406], [8.931, 3.667, 5.875], [3.517, 6.931, 5.907], [5.141, 8.074, 11.41], [5.38, 1.639, 9.896], [4.05, 2.566, 9.763], [7.926, 4.644, 11.772], [5.298, 9.445, 10.578], [2.628, 7.058, 8.491], [5.298, 7.05, 7.731], [6.586, 6.3, 8.323], [9.185, 0.299, 12.589], [7.691, 7.498, 8.388], [8.832, 6.64, 10.551], [1.378, 5.684, 6.727], [-0.028, 1.156, 12.047], [2.089, 9.107, 15.986], [8.793, 2.8, 9.793], [0.405, 0.435, 10.667], [4.754, 1.205, 6.214], [3.985, 2.627, 6.551], [7.445, 0.168, 10.512], [1.359, 1.222, 12.86], [5.816, 10.239, 8.184], [1.142, 0.468, 5.996], [4.336, 8.446, 12.721], [9.658, 3.0, 8.436], [3.936, 1.562, 13.185], [2.437, 2.69, 6.002], [2.326, 3.567, 12.322], [10.167, 6.987, 8.182], [7.416, 6.009, 11.022], [4.158, 4.01, 10.531], [6.628, 10.394, 13.17], [7.506, 3.908, 5.088], [1.665, 8.444, 10.494], [5.991, 0.14, 9.756], [3.308, 9.922, 7.306], [9.965, 2.727, 11.996], [5.055, 7.336, 6.144], [0.612, 9.552, 9.879], [9.079, 7.545, 9.226], [6.511, 5.587, 9.761], [7.433, 2.196, 12.064], [9.615, 8.933, 9.784], [3.22, 4.776, 11.67], [1.452, 8.335, 6.402], [1.031, 9.946, 8.403], [2.622, 7.159, 10.092], [2.929, 1.731, 10.63], [5.306, 8.948, 5.92], [2.17, 5.811, 10.899], [6.53, 7.178, 11.768], [5.923, 6.235, 5.278], [10.247, 4.506, 8.588], [1.723, 9.815, 6.981], [6.281, 4.722, 5.85], [6.855, 5.044, 7.339], [4.933, 3.802, 5.922], [8.547, 2.899, 7.257], [9.44, 5.187, 6.184], [0.447, 2.175, 7.851], [0.943, 2.064, 6.281], [4.836, 10.209, 6.879], [2.706, 1.967, 12.263], [8.524, 3.161, 11.362], [8.806, 2.656, 15.901], [-0.179, 9.364, 19.611], [-0.241, 6.68, 24.836], [-0.246, 9.122, 24.898], [8.509, 2.734, 24.475], [1.505, 6.729, 22.877], [3.254, 6.679, 24.834], [1.506, 1.482, 22.893], [1.505, 7.975, 24.466], [3.304, 4.472, 19.312], [5.313, 8.246, 15.19], [8.505, 9.454, 23.084], [2.313, 7.463, 16.289], [5.008, 2.734, 24.475], [3.243, 0.718, 21.239], [5.084, 1.436, 20.622], [6.774, 5.452, 21.215], [1.701, 7.078, 20.778], [5.002, 6.733, 22.876], [1.494, 1.653, 16.358], [-0.242, 5.317, 23.359], [1.506, 4.2, 23.078], [6.757, 9.122, 24.899], [-0.244, 3.879, 24.894], [4.566, 0.893, 18.837], [8.506, 7.978, 24.468], [1.396, 8.304, 19.148], [9.182, 7.876, 18.834], [3.291, 3.269, 17.757], [-0.385, 3.281, 18.09], [1.87, 3.276, 20.152], [8.546, 6.875, 20.634], [3.256, 10.569, 23.375], [-0.185, 10.672, 21.252], [8.509, 6.73, 22.88], [0.004, 4.21, 19.819], [6.757, 10.57, 23.378], [5.008, 4.205, 23.08], [6.757, 1.437, 24.852], [1.507, 2.732, 24.476], [-0.244, 10.569, 23.376], [8.51, 4.2, 23.076], [6.76, 5.316, 23.357], [-0.24, 1.435, 24.852], [3.254, 9.12, 24.896], [8.455, 1.289, 20.704], [3.257, 1.434, 24.851], [1.459, 5.656, 19.086], [3.191, 5.559, 21.206], [7.153, 2.55, 19.972], [-0.482, 2.627, 20.868], [5.007, 9.458, 23.088], [6.76, 3.879, 24.89], [5.007, 1.486, 22.893], [5.005, 7.976, 24.466], [-0.273, 8.063, 21.134], [8.689, 4.231, 17.049], [2.491, 9.103, 14.404], [3.256, 5.316, 23.359], [1.505, 9.455, 23.084], [8.962, 0.34, 18.978], [8.507, 1.481, 22.894], [6.799, 7.87, 20.5], [6.754, 6.682, 24.83], [3.432, 8.074, 20.818], [1.408, 1.5, 20.854], [-0.209, 5.569, 21.261], [6.724, 0.328, 21.24], [3.256, 3.877, 24.892], [6.522, 4.373, 19.473], [2.829, 1.273, 17.752], [5.042, 6.973, 20.842], [0.428, 7.086, 17.464], [3.725, 7.133, 14.448], [5.999, 3.399, 14.437], [1.294, 0.679, 18.979], [4.578, 10.111, 14.156], [-0.431, 1.231, 17.054], [6.192, 9.101, 17.898], [4.777, 3.382, 20.19], [0.538, 9.338, 16.521], [8.609, 5.157, 19.282], [9.59, 5.777, 16.258], [3.251, 10.113, 16.613], [6.769, 4.281, 17.504], [4.93, 5.784, 19.168], [8.281, 8.06, 14.344], [1.366, 4.036, 15.03]]}, "run_times": ["melt and quench of 2 cells with the learned potential PET-MAD, 64 runs (160 atoms): 2,176 to 5,678 s each on 4 vCPUs (AMD EPYC, Intel Xeon).", "r²SCAN relaxation in VASP, 126 runs (160 atoms): 1,190 to 7,216 s each on 16 vCPUs (AMD EPYC, Intel Xeon).", "HSE06 single point in VASP, 4 runs (160 atoms): 1,273 to 1,780 s each on 16 vCPUs (AMD EPYC, Intel Xeon)."]}